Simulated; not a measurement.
{"formula": "Ca2CuRuO6", "space_group": "P2_1/c", "property": "electronic permittivity and Born charges", "method": {"name": "HSE06 perturbation theory, with the ions held, on the structure from r²SCAN, in its magnetic order", "program": "dft", "known_error": "In our tests of HSE06 on 15 magnetic insulators, beside four in which it gave no value or didn't finish, the electronic permittivity was typically 6% from the measured one, and no crystal's mean error was much over 10%, except in two compounds of Eu, whose values were 20 and 51% too high, but no tested crystal had a moment on a 4d or 5d metal."}, "notes": ["The indices and the reflectance, at normal incidence, hold well below the gap and above the vibrations, and the polarisability is by Clausius and Mossotti's relation. A single permittivity is a mean over directions, and the single index and the reflectance follow from the mean electronic permittivity. The principal indices are listed lowest first, and the birefringence is their spread.", "Tensors have x along a and y in the plane of a and b, and a Born tensor is that of the atom at its site's listed position, with a row for each direction of the field. An element's sites are numbered in the structure's order.", "The structure's stability wasn't tested in HSE06.", "The remaining notes are on the crystal's structure and ground state.", "r²SCAN binds monovalent Cu in oxides too weakly against divalent Cu and the metal, by about 0.1 eV for each Cu atom in our test against measurement. So it makes Cu₂O unstable against CuO and Cu, though the real one is stable.", "r²SCAN can choose the wrong magnetic order, or give one to a crystal that really has none."], "caution": "Some of these results are doubtful; see the notes after them.", "values": {"electronic_permittivity": 10.9, "refractive_index": 3.3, "principal_refractive_indices": [3.178, 3.312, 3.411], "birefringence": 0.233, "reflectance_below_the_gap": 0.286, "electronic_polarisability_Å3_per_formula_unit": 20.3, "electronic_permittivity_tensor": [[10.9, 0, 0.1], [0, 11.6, 0], [0.1, 0, 10.1]], "born_charges_e": [{"site": "Ca", "mean": 2.34, "tensor": [[2.35, 0.25, 0.05], [0.25, 2.35, -0.04], [-0.05, 0.12, 2.33]]}, {"site": "Cu", "mean": 4.84, "tensor": [[4.63, 0.28, -0.48], [-0.55, 5.17, 0.04], [0.61, 0.12, 4.71]]}, {"site": "Ru", "mean": 8.48, "tensor": [[8.04, 3.05, 4.02], [-2.6, 9.12, 0.09], [-3.13, -1.32, 8.26]]}, {"site": "O1", "mean": -2.99, "tensor": [[-4.1, 1.32, -0.66], [2.58, -3.19, 0.86], [0.03, 0.01, -1.67]]}, {"site": "O2", "mean": -3.08, "tensor": [[-2.96, -2.78, -1.14], [-1.5, -4.64, -1.03], [-0.18, -0.07, -1.62]]}, {"site": "O3", "mean": -2.94, "tensor": [[-1.63, 0, -0.02], [0.21, -1.67, 0.09], [1.46, 0.64, -5.51]]}]}, "structure": {"cell": {"a": 5.322, "b": 5.499, "c": 9.24, "beta": 124.95}, "sites": [["Ca", "4e", 0.2343, 0.0587, 0.7486], ["Cu", "2a", 0, 0, 0], ["Ru", "2d", 0.5, 0, 0.5], ["O", "4e", 0.1582, 0.1977, 0.454], ["O", "4e", 0.2573, 0.7086, 0.451], ["O", "4e", 0.3454, 0.026, 0.2532]], "relaxed_in": "r²SCAN", "starting_structure": "a calculated one from the Alexandria database"}, "ground_state": {"method": "r²SCAN", "program": "dft", "energy_above_hull_meV_per_atom": 31, "magnetic_order": "ferrimagnetic"}, "notes_on_the_results": {"notes": ["Where the gap without exact exchange is narrow or closed, as it is here, HSE06's electronic permittivity can be far off.", "The remaining notes are on the crystal's structure and ground state.", "Without a U, the gap in r²SCAN of a compound with moments on an open d shell can be several times too narrow.", "The ground state leaves out spin–orbit coupling, which is strong on Ru, and can change or remove the moments, and with them the order and any gap."]}, "run_times": {"this_property": ["HSE06 single point (20 atoms, 36 k-points, spin-polarised): 70 s on 16 vCPUs (Intel Xeon).", "HSE06 DFPT permittivity and Born charges with their ground state (20 atoms, 36 k-points, further k-points of its own for the field's response, spin-polarised): 12 min on 32 vCPUs (Intel Xeon).", "Together these used 6.8 vCPU-hours."]}}